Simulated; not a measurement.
{"formula": "Tl2CrPu3O12", "space_group": "C2/m", "property": "a calculation that gave no result", "of": {"calculation": "a fit to the energies of spin orders", "settings": {"transition": "Curie"}}, "method": {"name": "a fit to the energies of spin orders, for the crystal as relaxed in r²SCAN+U (U = 1 eV on Cr and 1 eV on Pu)", "program": "The DFT code for the ground state"}, "notes": ["The remaining notes are on the crystal's structure and ground state.", "In our tests on oxides, the gap in r²SCAN with a U missed measured ones by 0.5 eV on average, and was about as often too wide as too narrow.", "With spin–orbit coupling a gap in r²SCAN+U is usually too narrow, so it needn't be nearer the real one than the gap without.", "r²SCAN+U can choose the wrong magnetic order, or give one to a crystal that really has none.", "With a U, an order of the d orbitals can distort a crystal far more than it really does."], "caution": "The crystal's structure or ground state is in some doubt; see the notes after the results.", "structure": {"cell": {"a": 12.221, "b": 7.784, "c": 7.23, "beta": 125.85}, "sites": [["Tl", "4i", 0.3647, 0, 0.1327], ["Cr", "2a", 0, 0, 0], ["Pu", "2c", 0, 0, 0.5], ["Pu", "4f", 0.25, 0.25, 0.5], ["O", "4i", 0.0701, 0, 0.8102], ["O", "4i", 0.2233, 0, 0.608], ["O", "8j", 0.0939, 0.2943, 0.4796], ["O", "8j", 0.1374, 0.1753, 0.1779]], "relaxed_in": "r²SCAN+U (U = 1 eV on Cr and 1 eV on Pu)", "starting_structure": "a calculated one from the Alexandria database"}, "ground_state": {"method": "r²SCAN+U", "program": "dft", "energy_above_hull_meV_per_atom": 213, "magnetic_order": "ferromagnetic"}, "notes_on_the_results": {"notes": ["The calculation in r²SCAN+U (U = 1 eV on Cr and 1 eV on Pu) gave no ordering temperature. The couplings were to be fitted to the energies of collinear orders. 14 runs were made, in cells of up to 36 atoms, of which 4 are left out, for moments that changed their sizes or directions. The k-meshes have 18 to 36 points. That leaves too few to fix the couplings, so there are no values. Spins that turn over or change size with their order don't follow a Heisenberg model.", "The remaining notes are on the crystal's structure and ground state.", "The crystal's relaxation moved far from the starting structure.", "The crystal's relaxation began in space group R-3m with 18 atoms in the primitive cell, and didn't keep that symmetry.", "The ground state's moments on plutonium are the spins alone, without the orbital moments that spin–orbit coupling brings. The real moments on plutonium, and their order, may be quite different, or they may vanish."]}, "run_times": {"this_calculation": ["r²SCAN+U single point, 4 runs (18 atoms, 36 k-points, spin-polarised): 69 s to 1.8 min each on 4 vCPUs (Intel Xeon), summing to 6.4 min.", "r²SCAN+U single point, 10 runs (spin-polarised): from 25 s (36 atoms, 18 k-points) to 1.8 min (36 atoms, 24 k-points) on 16 vCPUs, summing to 9.6 min.", "Together these used 3.0 vCPU-hours."]}}